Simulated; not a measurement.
{"formula": "YbCuPb", "space_group": "P6_3/mmc", "property": "electric field gradients and quadrupole couplings", "method": {"name": "r²SCAN", "program": "dft", "known_error": "In our tests on 74 crystals, 83 quadrupole couplings of various elements lay typically 10% from the measured ones, and within 25% four times in five, though small ones can be far off."}, "notes": ["The gradients are for atoms at rest. Vzz is the tensor's principal value of largest size. A coupling is the size of eQVzz/h, for the isotope's tabulated quadrupole moment Q (Stone, IAEA, INDC(NDS)-0833, 2021).", "Spin–orbit coupling is left out, which can move the gradients at and beside Yb and Pb. In our tests it moved some heavy elements' by next to nothing, and Bi's in Bi₂Se₃ by over half.", "We haven't compared a gradient at Pb with measurement, so the known error doesn't cover it.", "The remaining notes are on the crystal's structure and ground state.", "A real form can lie above another if it is made at high pressure or temperature. DFT can also misrank two forms, as r²SCAN puts rutile above anatase, and hcp Co above bcc.", "r²SCAN binds trivalent Yb too weakly, by about 0.6 eV for each Yb atom beyond its usual error, and divalent YbCl₂ by 0.4, in our tests against measurement. It also puts Yb's filled 4f levels too high, which narrows the gap of a compound of divalent Yb or closes it."], "caution": "Some of these results are doubtful; see the notes after them.", "values": {"sites": {"Yb": {"Vzz_1e21_V_per_m2": null}, "Cu": {"Vzz_1e21_V_per_m2": 3.68, "asymmetry": 0.0, "Vzz_axis": "along c", "isotope": "63Cu", "quadrupole_coupling_size_MHz": 19.6, "highest_NQR_line_MHz": 9.78}, "Pb": {"Vzz_1e21_V_per_m2": 36.8, "asymmetry": 0.0}}}, "structure": {"cell": {"a": 4.621, "c": 7.306}, "sites": [["Yb", "2a", 0, 0, 0], ["Cu", "2c", "1/3", "2/3", 0.25], ["Pb", "2d", "1/3", "2/3", 0.75]], "relaxed_in": "r²SCAN", "starting_structure": "a calculated one from the Materials Project"}, "ground_state": {"method": "r²SCAN", "program": "dft", "energy_above_hull_meV_per_atom": 51, "magnetic_order": "none"}, "notes_on_the_results": {"notes": ["In 10²¹ V/m², Vzz comes out as +0.25 (asymmetry 0.00) at Yb. That isn't given as a value, since the f shell may be partly filled, and this calculation can't be relied on for which of its orbitals are filled.", "By Löwdin's projections, Cu's d orbitals hold 9.75 electrons, and dxy + dx²−y² − (dxz + dyz)/2 − dz² is −0.04, with z along the axis of Vzz. These counts move charge from anions to cations, so they compare only between sites with like neighbours, and to about 0.03 electron. A positive imbalance makes Vzz more positive, but uneven p orbitals, which aren't counted, often outweigh it.", "At Pb, a coarser mesh of k-points may change the gradient by up to a quarter, or by 0.04 × 10²¹ V/m² where it is small.", "The remaining notes are on the crystal's structure and ground state.", "Another structure of this formula, one built by analogy with a form of LuCuPb, in space group P6_3mc, lies 10 meV per atom below the crystal.", "Spin–orbit coupling takes the ground state's density of states at the Fermi level from 0.80 to 1.82 per eV per atom. So large a change may come from a sharp peak, and is then unreliable."]}, "run_times": {"this_property": ["r²SCAN single point with electric field gradients, 2 runs (6 atoms): 28 s (1,764 k-points) and 63 s (3,300 k-points) on 4 vCPUs (AMD EPYC).", "r²SCAN single point (6 atoms, 847 k-points): 21 s on 4 vCPUs (AMD EPYC).", "Together these used 7.5 vCPU-minutes."]}}